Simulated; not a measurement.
{"formula": "Bi2IrO6", "space_group": "P4_2/mnm", "property": "Bader charges", "method": {"name": "r²SCAN, with Bader's analysis of the density", "program": "our DFT code", "known_error": "In our tests on over 100 crystals, our DFT code's and VASP's mean charges of an element differed by 0.01 e in the median, and by about 0.3 e at most, in perchlorates, where our DFT code's match a calculation with all the electrons."}, "notes": ["Sites are numbered by element in the order of the structure's list, and are given only where an element's atoms differ by 0.05 e or more.", "A Bader charge is not an oxidation state: in a salt it's usually smaller, and in an alloy it also counts how the atoms share the space.", "Our own script averages the atoms' charges, and gives any maximum of the density on a bond between two like atoms of a non-metal or metalloid to those atoms.", "Electrons between the atoms, as in an electride, count as an atom's unless the density has a maximum there.", "The values leave out spin–orbit coupling.", "The remaining notes are on the crystal's structure and ground state.", "Without a U, r²SCAN can turn an insulating oxide or halide with moments into a metal.", "The magnetic orders were compared without spin–orbit coupling, which is strong on Ir, and can change which is lowest.", "r²SCAN can give a metal moments that are too large, or that the real one lacks, and can choose the wrong order."], "caution": "The crystal's structure or ground state is in some doubt; see the notes after the results.", "values": {"mean_charges_e": {"Bi": 2.12, "Ir": 2.11, "O": -1.06}, "charges_of_unlike_sites_e": {"O1": -1.01, "O2": -1.08}, "mean_basin_volumes_Å3": {"Bi": 16.7, "Ir": 11.6, "O": 13.6}}, "structure": {"cell": {"a": 5.003, "c": 10.126}, "sites": [["Bi", "4e", 0, 0, 0.3322], ["Ir", "2a", 0, 0, 0], ["O", "4f", 0.2708, 0.2708, 0], ["O", "8j", 0.3192, 0.3192, 0.3508]], "relaxed_in": "r²SCAN", "starting_structure": "a calculated one from the Open Quantum Materials Database"}, "ground_state": {"method": "r²SCAN", "program": "our DFT code", "energy_above_hull_meV_per_atom": 57, "magnetic_order": "antiferromagnetic"}, "notes_on_the_results": {"notes": ["The remaining notes are on the crystal's structure and ground state.", "Another structure of this formula, one built by analogy with a form of Bi₂OsO₆, in space group Pc, lies 41 meV per atom below the crystal."]}, "run_times": {"this_property": ["Our DFT code, r²SCAN single point with Bader charges (36 atoms, 192 k-points, spin-polarised): 3.0 min on 16 vCPUs (AMD EPYC)."]}}